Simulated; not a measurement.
{"formula": "Y2BrCl2", "space_group": "C2/m", "property": "effective masses", "method": {"name": "r²SCAN+rVV10 without spin–orbit coupling or phonons, as the bare bands' conductivity masses, averaged over each edge's carriers at 300 K", "program": "The DFT code and BoltzTraP2 26.3.1", "known_error": "We have no test on bands as narrow as its holes', whose masses depend strongly on the functional, and whose real carriers often hop as small polarons, while in our tests the electrons' masses of 12 semiconductors were 8% off HSE06's."}, "notes": ["A carrier's mass is the harmonic mean over directions.", "The distance to the next band is the least at one k-point, among the states within 0.1 eV of the edge.", "Values are capped at 50 mₑ. A heavier mass is only rough, and the interpolation's noise can make it far too light.", "Coordinates of k are in the reciprocal axes of the conventional cell."], "caution": "Some of these results are doubtful; see the notes after them.", "structure": {"cell": {"a": 15.039, "b": 3.864, "c": 10.283, "beta": 117.23}, "sites": [["Y", "4i", 0.0904, 0, 0.4511], ["Y", "4i", 0.3653, 0, 0.2136], ["Br", "4i", 0.1497, 0, 0.0134], ["Cl", "4i", 0.2713, 0, 0.3853], ["Cl", "4i", 0.4469, 0, 0.7563]], "relaxed_in": "r²SCAN+rVV10", "starting_structure": "a calculated one from the Open Quantum Materials Database"}, "values": {"electron_mass_mₑ": 1.5, "electron_masses_by_direction_mₑ": {"along b": 0.92, "at 8° from c": 1.4, "at 8° from the normal to the bc plane": 5.7}, "electron_density_of_states_mass_mₑ": 2.8, "effective_density_of_conduction_states_at_300_K_per_cm3": 1.2e+20, "conduction_bottom_at": "near k = (1, 0.43, 0)", "distance_to_the_next_conduction_band_eV": 0.08, "hole_mass_mₑ": 4.0, "hole_masses_by_direction_mₑ": {"along a": 2.3, "along b": 3.3, "normal to the ab plane": "over 50"}, "hole_density_of_states_mass_mₑ": 7.7, "effective_density_of_valence_states_at_300_K_per_cm3": 5.4e+20, "valence_top_at": "near k = (0, 0.3, 0.5)", "distance_to_the_next_valence_band_eV": 0.21}, "ground_state": {"method": "r²SCAN+rVV10", "program": "dft", "energy_above_hull_meV_per_atom": 0, "magnetic_order": "none"}, "notes_on_the_results": {"notes": ["Holes, whose edge lies at a point near k = (0, 0.3, 0.5): 2.29 mₑ along a, 3.32 along b and 73 normal to the ab plane, with a harmonic mean of 3.99. Their density-of-states mass, with all bands and valleys, is 7.75 mₑ. At the edge's own wavevector, the next band lies 0.42 eV lower. Among the states within 0.1 eV of the edge, that vertical distance falls to about 0.21 eV.", "HSE06 puts the valence top at zone-boundary point k = (1, 0, −0.5), so the holes' masses may differ from these.", "The remaining notes are on the crystal's structure and ground state.", "The crystal's strongest bonds, judged by their lengths, formed layers before its relaxation, and now form a three-dimensional network.", "At its size, the gap in r²SCAN+rVV10 is typically 20 to 40% too narrow, by our tests, and can be under half the real one."]}, "run_times": {"this_property": ["r²SCAN+rVV10 single point with band energies, 5 runs (10 atoms, 96 k-points): from 7 s (bands at 64 k-points) to 12 s (bands at 320 k-points) on 16 vCPUs, summing to 47 s.", "r²SCAN+rVV10 single point with band energies (10 atoms, 96 k-points, bands at 2 k-points): 14 s on 4 vCPUs (Intel Xeon).", "BoltzTraP2, band interpolation and Boltzmann transport (10 atoms, 4 bands, 571 irreducible k-points): 6 s on 4 vCPUs (AMD EPYC).", "Together these used 14 vCPU-minutes."]}}